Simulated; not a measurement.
{"formula": "HfBe5", "space_group": "P6/mmm", "property": "relaxed structure and formation energy", "method": {"name": "r²SCAN", "program": "dft", "known_error": "On alloys and other crystals with few anions or none in our tests, it missed measured formation enthalpies by 0.05 eV per atom and volumes by 1.5% on average. Its competing phases and elements may have used one too. Put on one zero, their energies agreed within 0.13 meV per atom in nine of ten, but about one magnetic run in fifty ended in another state."}, "notes": ["A learned potential took the relaxation's first steps, and DFT finished it. No distortion of lower symmetry was looked for, except any that an order of spins or orbitals brings, so the crystal may be unstable against one.", "The values with spin–orbit coupling rest on a further run, with no atom moved. All the others leave it out.", "The hull is built from a list of measured and predicted phases of these elements, in the same method. Most of those were relaxed by a learned potential and then loosely by DFT, which in a few left the potential's cell as it was.", "In our tests the cohesive energies of 22 transition metals missed by 0.4 eV per atom on average, and a compound carries its elements' errors in proportion.", "The states at the Fermi level are averaged over about 0.1 eV.", "A label such as Be1 counts that element's sites, in the structure's order.", "The formation energy is relative to hcp Hf and hcp Be.", "Our list of phases has no other structure of this formula, so none was compared."], "values": {"formation_energy_eV_per_atom": -0.251, "energy_above_hull_meV_per_atom": 0, "cohesive_energy_eV_per_atom": 4.48, "band_gap_eV": 0.0, "states_at_fermi_level_per_eV_per_atom": 0.25, "unenhanced_sommerfeld_coefficient_mJ_per_K2_per_mol_of_atoms": 0.59, "density_g_per_cm3": 6.11, "volume_Å3_per_atom": 10.12, "magnetic_order": "none", "formation_energy_with_spin_orbit_eV_per_atom": -0.25, "band_gap_with_spin_orbit_eV": 0.0, "states_at_fermi_level_with_spin_orbit_per_eV_per_atom": 0.25, "dimensions_of_bonding": 3, "is_polar": false, "nearest_neighbours_Å": {"Be–Be": 2.16, "Hf–Be": 2.61}, "neighbours": {"Hf": "18 Be (6 at 2.61 and 12 at 2.84 Å) and 2 Hf at 3.43 Å", "Be1": "9 Be (6 at 2.16 and 3 at 2.61 Å) and 3 Hf at 2.61 Å", "Be2": "8 Be (4 at 2.16 and 4 at 2.26 Å) and 4 Hf at 2.84 Å [icosahedron]"}, "lowest_mixture_of_other_formulas": [{"formula": "Hf2Be17", "space_group": "R-3m", "share_of_atoms": 0.731, "formation_energy_eV_per_atom": -0.245, "structure_is_from": "the Materials Project"}, {"formula": "HfBe2", "space_group": "P6/mmm", "share_of_atoms": 0.269, "formation_energy_eV_per_atom": -0.197, "structure_is_from": "the Materials Project"}], "energy_above_that_mixture_meV_per_atom": -19}, "measured": ["Measured: density 6.006 g/cm³ (X-ray density)."], "structure": {"cell": {"a": 4.52, "c": 3.432}, "sites": [["Hf", "1a", 0, 0, 0], ["Be", "2c", "1/3", "2/3", 0], ["Be", "3g", 0.5, 0, 0.5]], "relaxed_in": "r²SCAN", "before_relaxation": {"source": "a calculated one from the Materials Project", "space_group": "P6/mmm", "cell": {"a": 4.519, "c": 3.44}, "sites": [["Hf", "1a", 0, 0, 0], ["Be", "2c", "1/3", "2/3", 0], ["Be", "3g", 0.5, 0, 0.5]]}}, "notes_on_the_results": {"notes": ["The relaxed crystal is itself among the listed phases, one from the Materials Project, and the Materials Project or the COD lists a sample in its space group.", "No lower state came from starting with parallel or opposed spins.", "Its electrons could fill whole bands, but these overlap the next by at least 1.62 eV."]}, "run_times": {"relaxation_and_ground_state": ["r²SCAN single point, 8 runs: from 4 s (6 atoms, 640 k-points, light settings) to 12 s (12 atoms, 320 k-points, spin-polarised, light settings) on 4 vCPUs (AMD EPYC), summing to 55 s.", "r²SCAN single point (12 atoms, 384 k-points, spin-polarised, light settings): 6 s on 16 vCPUs (AMD EPYC).", "r²SCAN relaxation, 2 runs (6 atoms): 9 s (704 k-points, 6 steps) and 9 s (1,694 k-points, 4 steps) on 4 vCPUs (AMD EPYC).", "r²SCAN single point with band energies (6 atoms, 972 k-points, bands at 290 k-points): 8 s on 4 vCPUs (AMD EPYC).", "r²SCAN single point with density of states (6 atoms, 441 k-points, 3,528-point k-mesh for the density of states): 6 s on 4 vCPUs (AMD EPYC).", "r²SCAN+SOC single point with density of states (6 atoms, 441 k-points, 3,528-point k-mesh for the density of states): 6 s on 16 vCPUs (AMD EPYC).", "Together these used 9.0 vCPU-minutes."]}}